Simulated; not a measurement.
{"formula": "V3Sb(PO4)6", "space_group": "P1", "property": "band gap", "method": {"name": "HSE06, without phonons or spin–orbit coupling, but for the values that name the coupling", "program": "dft", "known_error": "In our tests on seven magnetic oxides of Ti or V, HSE06's gap was 0.9 to 2.2 eV wider than the measured one."}, "notes": ["The least direct gap is taken within one spin.", "HSE06 can hold up moments and open a false gap in a compound that is really a metal, as many with one d electron or a mixed valence are.", "That is with the moments along c, and is only an estimate, since a magnet's band edges may be other states in the two methods.", "Coordinates of k are in the reciprocal axes of the conventional cell.", "The remaining notes are on the crystal's structure and ground state.", "r²SCAN can choose the wrong magnetic order, or give one to a crystal that really has none."], "caution": "The crystal's structure or ground state is in some doubt; see the notes after the results.", "values": {"band_gap_eV": 1.83, "gap_type": "indirect, but nearly direct", "valence_top_at": "zone-boundary point k = (0.5, 0.5, 0)", "conduction_bottom_at": "zone-boundary point k = (0, 0, 0.5)", "least_direct_gap_eV": 1.85, "least_direct_gap_at": "zone-boundary point k = (0.5, 0.5, 0)", "band_gap_with_spin_orbit_eV": 1.83, "sizes_of_the_largest_moments_within_atomic_spheres_μB": {"V": 0.79}}, "structure": {"cell": {"a": 8.293, "b": 8.331, "c": 8.68, "alpha": 61.4, "beta": 61.88, "gamma": 60.16}, "sites": [["V", "1a", 0, 0, 0], ["V", "1a", 0.2125, 0.2191, 0.3569], ["V", "1a", 0.7179, 0.7203, 0.8423], ["Sb", "1a", 0.5028, 0.5036, 0.4879], ["P", "1a", 0.1033, 0.3961, 0.6682], ["P", "1a", 0.3275, 0.8939, 0.1666], ["P", "1a", 0.3888, 0.831, 0.675], ["P", "1a", 0.6132, 0.3213, 0.1738], ["P", "1a", 0.8273, 0.106, 0.6728], ["P", "1a", 0.8928, 0.6123, 0.1709], ["O", "1a", 0.0152, 0.113, 0.5113], ["O", "1a", 0.0485, 0.4105, 0.2015], ["O", "1a", 0.0569, 0.2273, 0.8406], ["O", "1a", 0.0954, 0.3901, 0.4998], ["O", "1a", 0.1274, 0.9612, 0.1433], ["O", "1a", 0.2297, 0.8538, 0.8558], ["O", "1a", 0.3095, 0.3756, 0.6457], ["O", "1a", 0.3289, 0.0401, 0.2206], ["O", "1a", 0.3414, 0.6933, 0.3234], ["O", "1a", 0.3693, 0.0223, 0.5193], ["O", "1a", 0.3731, 0.6747, 0.6386], ["O", "1a", 0.411, 0.322, 0.2164], ["O", "1a", 0.4846, 0.8721, 0.987], ["O", "1a", 0.5891, 0.7535, 0.6999], ["O", "1a", 0.6314, 0.326, 0.3414], ["O", "1a", 0.652, 0.4891, 0.0041], ["O", "1a", 0.6657, 0.3119, 0.6494], ["O", "1a", 0.7017, 0.6267, 0.3361], ["O", "1a", 0.7642, 0.959, 0.6827], ["O", "1a", 0.7669, 0.1268, 0.146], ["O", "1a", 0.8475, 0.6676, 0.9969], ["O", "1a", 0.862, 0.0502, 0.8526], ["O", "1a", 0.9575, 0.5906, 0.6974], ["O", "1a", 0.9579, 0.7656, 0.1499]], "relaxed_in": "r²SCAN", "starting_structure": "a calculated one from the Materials Project"}, "ground_state": {"method": "r²SCAN", "program": "dft", "energy_above_hull_meV_per_atom": 9, "band_gap_eV": 0.3, "band_gap_with_spin_orbit_eV": 0.3, "magnetic_order": "ferromagnetic"}, "notes_on_the_results": {"notes": ["Both edges belong to the majority spin.", "Spin–orbit coupling doesn't change the gap in r²SCAN on this structure, and so is taken not to change HSE06's.", "The coupling changes the ground state's gap, and its direct gaps on average, by so little that the bands are taken not to be inverted by it.", "The remaining notes are on the crystal's structure and ground state.", "The crystal's relaxation began in space group R3 with 34 atoms in the primitive cell, and didn't keep that symmetry."]}, "run_times": {"this_property": ["HSE06 single point with band energies (34 atoms, 3×3×3 k-mesh, bands at 10 k-points, spin-polarised): 3.5 min on 32 vCPUs (AMD EPYC)."]}}